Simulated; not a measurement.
{"formula": "BeSe", "space_group": "F-43m", "property": "the gap and the moments in HISS, a hybrid with two range separations", "method": {"name": "a middle-range hybrid, starting from the crystal as relaxed in r²SCAN", "program": "dft", "run_in": "HISS", "in_general": "HISS has exact exchange only at middle range (Lucero et al., 2012). Spin–orbit coupling and zero-point motion are left out. Allowing for those, in our tests it usually beat HSE06 in main-group semiconductors above 1.5 eV (tetrahedral ones mostly within 0.3), copper and silver halides, and wide-gap ionic crystals, though there it stays too narrow. Narrower gaps were too wide, and transition-metal oxides' by up to 3 eV. The DFT code gives the levels and the moments, and our own scripts find the band edges among them.", "caveats": ["The authors of HISS fitted its three parameters partly to the band gaps of a small set of solids, and this crystal may have been among them."]}, "notes": ["The DFT code calculated the crystal as relaxed in r²SCAN, with no atom moved, in HISS, which has exact exchange only at middle range, on PBE: at most 36%, where two electrons are 0.8 Å apart, and none where they meet or are far apart."], "structure": {"cell": {"a": 5.163}, "sites": [["Be", "4a", 0, 0, 0], ["Se", "4c", 0.25, 0.25, 0.25]], "relaxed_in": "r²SCAN", "starting_structure": "a calculated one from the Materials Project"}, "values": {"band_gap_by_HISS_in_eV": 3.88, "excess_of_the_least_direct_gap_over_the_band_gap_by_HISS_in_eV": 2.07}, "notes_on_the_results": {"notes": ["Band gap (HISS): 3.88 eV, indirect, from Γ to X. The least direct gap is 5.95 eV, at Γ. r²SCAN's own gap is 3.13 eV, and its least direct gap is 5.03 eV."]}, "run_times": {"this_calculation": ["HISS single point with band energies (2 atoms, 5×5×5 k-mesh, bands at 2 k-points): 8 s on 16 vCPUs (Intel Xeon)."]}}